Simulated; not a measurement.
{"title": "First ligand exchange, on hydroxylated bixbyite In₂O₃(111), with 3.4 bridging OH per nm²: MgCp₂ binds at O–H and loses Cp as CpH", "sort": "first ligand exchange", "process": "Steps of this sort occur in a precursor's half-cycle of atomic layer deposition. These molecules and this surface are one of many combinations that were calculated for comparison, and need not be a working process.", "equation": "O–H* + MgCp₂ → O–Mg(C₅H₅)* + CpH", "notation": "A star marks what is bound to the surface. Cp is cyclopentadienyl.", "surface": "hydroxylated bixbyite In₂O₃(111), with 3.4 bridging OH per nm²", "molecules": ["MgCp₂, bis(cyclopentadienyl)magnesium", "CpH, cyclopentadiene"], "series": [{"series": "on several surfaces: MgCp₂ binds at X–H and loses Cp as CpH", "what_changes": "the surface", "here": "hydroxylated bixbyite In₂O₃(111), with 3.4 bridging OH per nm²"}], "method": {"slab": "The slab was cut from the bulk crystal, with 3 trilayers, of which the lowest is held. Water was split on it, at places that were sought with the learned potential PET-MAD and ranked in r²SCAN+rVV10. Its back has the same ending, which is held too. The cell has r²SCAN+rVV10's own lattice constants. For this record DFT relaxed all but the 49 held atoms of the slab's 138 (In₄₈H₁₂O₇₈), in a periodic cell of 14.32 by 14.32 Å at 120° (1.78 nm²) that is 27.5 Å high.", "dft": "Plane-wave PAW DFT in our DFT code, with a cutoff of 540 eV (around which the plane waves fade out), the Γ point alone, Gaussian smearing of 0.01 eV and a dipole correction. Each gas is one molecule in a box, at the same cutoff. Structures were converged on r²SCAN+rVV10's own forces, to 0.03 eV/Å unless a doubt says otherwise, by our optimiser, in which a learned potential only chooses the next point. Each energy is then a single point with a search for lower electronic states, magnetic ones included. The values in HSE06-D3(BJ), rev-vdW-DF2 and RPBE are such single points on r²SCAN+rVV10's structures, and not those methods' own minima or saddles. RPBE has no dispersion term, so can put a state that dispersion binds, as it does a large adsorbed molecule, far too high.", "search": "Paths were searched with the potential PET-MAD (PET-MAD-S 1.6, learned from r²SCAN without spin), with D3(BJ) added. From 28 choices of reacting atoms it relaxed 224 poses with the bonds half made, tried to climb from 36 of them to saddles, and drove the bonds from 20 other starts, and found 37 paths, repeats included. The choices were of these sorts: at an OH bonded to two In, with that group's own hydrogen; at an OH bonded to three In, with that group's own hydrogen; at an OH bonded to three In, with the proton of a neighbour, an OH bonded to three In; at an OH bonded to three In, with the proton of a neighbour, an OH bonded to two In; at an OH bonded to two In, with the proton of a neighbour, an OH bonded to three In; at an O atom bonded to three In, with the proton of a neighbour, an OH bonded to two In; at an OH bonded to two In, with that group's own hydrogen, from a start that also touches an O atom bonded to four In; at an OH bonded to three In, with that group's own hydrogen, from a start that also touches an OH bonded to three In; and 2 more. A second learned potential made 191 further searches for saddles and relaxed 200 poses of the adsorbed gas. 7 of the lowest paths were then tried in DFT. The record gives one that runs downhill from the gas if there is one, and otherwise the lowest, preferring those without side reactions. Each saddle has a negative curvature in DFT, and was followed down on both sides. A lower path, or another reaction altogether, may exist. Any barrier between the gas and the path's start wasn't searched for in DFT.", "zero_point_terms": "They are harmonic, from the vibrations of 16 atoms at and around the reacting bonds, with all the others held. Each is for r²SCAN+rVV10's own states, and needn't suit a method whose value is between others. None is given for a value whose free molecule isn't wholly among those atoms.", "warnings": "The optimiser's points go through the program's interface for dynamics, which can warn of a trajectory's energy whenever the search jumps to an unrelated structure. A real change of electronic state at a given structure shows against its single point, and is then listed as a doubt."}, "known_errors": ["This sort of step missed our check against measurements. Against 4 measured apparent activation energies, of silanes with silica's OH and of water with Al–CH₃, with zero-point terms added, r²SCAN+rVV10 was off by 0.27 eV on average (31% of their mean size), and too low in 2. On the same structures the error was 0.26 eV (30%) in HSE06-D3(BJ), 0.28 eV (33%) in rev-vdW-DF2, 0.48 eV (56%) in RPBE. Of 5 differences over 0.3 eV between those cases, r²SCAN+rVV10 had the right sign in 3, and was off by 0.45 eV (55%) on average. One reference was measured in supercritical CO₂, and one is our slope through two measured rates. No barrier of a metal precursor, or on a nitride, was checked. As a rough test of energies, one molecule's ligand exchanges in r²SCAN+rVV10 released this share of a whole cycle's measured heat, which includes the film's condensation: 72% for Al₂O₃.", "In 97 random steps of this kind, searched with one potential, a second search with twice the tries found a path more than 0.1 eV lower, or one with no barrier, in 16, where barriers averaged 0.9 eV. Three slower ones hadn't ended, and neither search can find a mechanism that wasn't among its routes.", "On our structures, mostly of non-metals, VASP's single points repeated 133 of r²SCAN+rVV10's barriers to 0.008 eV on average (1% of their mean size), and 159 reaction energies to 0.012 eV (1%). A finer k-mesh moved such values by under 0.01 eV on average (under 1%), and by 0.17 eV at most.", "Energies are electronic ones, extrapolated to no smearing, with no zero-point, thermal or entropy terms and no spin–orbit coupling. They hold for this slab and coverage, and the slab's size wasn't varied for this case."], "doubts": ["Some of these results are doubtful; see the notes after them."], "reacting_bonds": {"site_and_mechanism": "at an OH bonded to three In, with that group's own hydrogen", "bonds_to_form": ["H134–C150", "Mg139–O128"], "bonds_to_break": ["O128–H134"], "bonds_free_to_break_or_stay": ["Mg139–C150", "Mg139–C151", "Mg139–C152", "Mg139–C153", "Mg139–C154"]}, "outcome": "One saddle was found on the path.", "values": [{"quantity": "barrier"}, {"quantity": "saddle's energy from the gas"}, {"quantity": "reverse barrier"}, {"quantity": "largest rise", "definition": "Each method's own largest rise from one state to a later one, between the reactants and the products, among the states that it calculated. In r²SCAN+rVV10 it's from the adsorbed complex to the saddle.", "eV": {"r²SCAN+rVV10": 1.45, "HSE06-D3(BJ)": 1.5, "rev-vdW-DF2": 1.18, "RPBE": 1.18}, "agreement": "The slab's 3 methods with dispersion span 0.32 eV, or 22% of r²SCAN+rVV10's value.", "zero_point_term_to_add_eV": {"r²SCAN+rVV10": -0.13}}, {"quantity": "adsorption energy", "definition": "The energy of the adsorbed complex less that of the reactants apart. It's negative where the gas binds. The value includes a change of the surface's own, in which In115–O130 parted. In that state a ligand has slipped on its centre (Mg139–C141, Mg139–C142 and Mg139–C143 parted). Only places near the reacting sites were searched.", "eV": {"r²SCAN+rVV10": -1.71, "HSE06-D3(BJ)": -1.85, "rev-vdW-DF2": -1.34, "RPBE": 0.44}, "agreement": "The slab's 3 methods with dispersion agree on the sign, and span 0.51 eV, or 30% of r²SCAN+rVV10's value. RPBE, without dispersion, has the opposite sign to r²SCAN+rVV10."}, {"quantity": "reaction energy", "definition": "The energy of the products apart less that of the reactants apart. It's negative where the step releases energy. The surface after was relaxed from this path's end, and may not be in its lowest form.", "eV": {"r²SCAN+rVV10": -0.95, "HSE06-D3(BJ)": -1.14, "rev-vdW-DF2": -0.99, "RPBE": -0.69}, "agreement": "The slab's 3 methods with dispersion agree on the sign, and span 0.19 eV, or 20% of r²SCAN+rVV10's value. RPBE, without dispersion, has the same sign as r²SCAN+rVV10."}, {"quantity": "reaction energy before anything leaves", "definition": "The energy of the path's end less that of the reactants apart.", "eV": {"r²SCAN+rVV10": -1.6, "HSE06-D3(BJ)": -1.85, "rev-vdW-DF2": -1.52, "RPBE": -0.49}, "agreement": "The slab's 3 methods with dispersion agree on the sign, and span 0.33 eV, or 21% of r²SCAN+rVV10's value. RPBE, without dispersion, has the same sign as r²SCAN+rVV10."}, {"quantity": "desorption energy of what leaves", "definition": "The energy of the products apart less that of the path's end. It includes the surface's relaxation afterwards, and no barrier to it was searched for.", "eV": {"r²SCAN+rVV10": 0.65, "HSE06-D3(BJ)": 0.71, "rev-vdW-DF2": 0.53, "RPBE": -0.2}, "agreement": "The slab's 3 methods with dispersion agree on the sign, and span 0.18 eV, or 28% of r²SCAN+rVV10's value. RPBE, without dispersion, has the opposite sign to r²SCAN+rVV10.", "zero_point_term_to_add_eV": {"r²SCAN+rVV10": -0.03}}], "notes": ["A separate search over sites and conformers found no product of this equation alone that lies more than 0.05 eV below this path's."], "states": {"about": "All of these are r²SCAN+rVV10's, unless a key names another method. An atom's number is its place in the cell, and a bonded neighbour is any atom within about 1.3 times the sum of the covalent radii, which at a saddle can be a mere contact. Energies count from the surface before the step, with any arriving gas far away. An imaginary wavenumber is from DFT's curvature along a direction that the optimiser's model gave, so its size is a lower limit. Stiff vibrations are the harmonic ones above 1300 cm⁻¹, of the atoms around the reacting bonds alone. A slab's gap and edges are those of the whole thin slab at its k-points, surface states and underside included, so they aren't the material's own. Where a molecule has no bound empty level, its LUMO is a state of its box. The dipole is the whole cell's, and is positive where its positive end is on top.", "in_order": [{"state": "the surface before the step", "is": "a minimum", "lengths_Å": {"O128–H134": 0.96}, "stiff_vibrations_per_cm": [3812], "bonded_neighbours_Å": {"O128": "H134 0.96, In108 2.28, In115 2.31, In105 2.43", "H134": "O128 0.96"}, "bader_charges_e": {"O128": -1.26, "H134": 0.57}, "gap_eV": {"r²SCAN+rVV10": 1.77, "HSE06-D3(BJ)": 2.74}, "band_edges_from_the_vacuum_eV": {"r²SCAN+rVV10": {"highest_filled": -5.77, "lowest_empty": -4.0}, "HSE06-D3(BJ)": {"highest_filled": -6.43, "lowest_empty": -3.69}}, "dipole_e_Å": 0.02}, {"state": "the arriving gas", "is": "a molecule of MgC₁₀H₁₀", "lengths_Å": {"Mg139–C150": 2.32, "Mg139–C151": 2.32, "Mg139–C152": 2.32, "Mg139–C153": 2.32, "Mg139–C154": 2.32}, "bonded_neighbours_Å": {"Mg139": "10 C at 2.32 to 2.32", "C150": "H155 1.08, C154 1.42, C151 1.42, Mg139 2.32", "C151": "H156 1.08, C152 1.42, C150 1.42, Mg139 2.32", "C152": "H157 1.08, C151 1.42, C153 1.42, Mg139 2.32", "C153": "H158 1.08, C154 1.42, C152 1.42, Mg139 2.32", "C154": "H159 1.08, C150 1.42, C153 1.42, Mg139 2.32"}, "bader_charges_e": {"Mg139": 1.71, "C150": -0.2, "C151": -0.2, "C152": -0.2, "C153": -0.2, "C154": -0.2}, "homo_lumo_gap_eV": {"r²SCAN+rVV10": 5.27, "HSE06-D3(BJ)": 5.42}}, {"state": "the adsorbed complex", "is": "a minimum off the path, the lowest that was found with the gas whole, which may lie at another site", "energy_eV": -1.71, "lengths_Å": {"Mg139–C150": 2.4, "Mg139–C151": 2.43, "Mg139–C152": 2.45, "Mg139–C153": 2.44, "Mg139–C154": 2.41, "Mg139–O130": 1.99, "Mg139–O118": 2.03}, "bonded_neighbours_Å": {"O118": "Mg139 2.03, In106 2.14, In102 2.16, In109 2.24", "O130": "H138 0.97, Mg139 1.99, In109 2.13", "Mg139": "O130 1.99, O118 2.03, C150 2.40, C154 2.41, C151 2.43, C153 2.44, C152 2.45, C144 2.58, C140 2.62", "C150": "H155 1.08, C151 1.41, C154 1.41, Mg139 2.40", "C151": "H156 1.08, C150 1.41, C152 1.42, Mg139 2.43", "C152": "H157 1.08, C151 1.42, C153 1.42, Mg139 2.45", "C153": "H158 1.08, C154 1.41, C152 1.42, Mg139 2.44", "C154": "H159 1.08, C153 1.41, C150 1.41, Mg139 2.41"}, "bader_charges_e": {"O118": -1.37, "O130": -1.32, "Mg139": 1.74, "C150": -0.18, "C151": -0.18, "C152": -0.2, "C153": -0.17, "C154": -0.17, "sum over the atoms from the gas": 0.26}, "gap_eV": {"r²SCAN+rVV10": 0.83, "HSE06-D3(BJ)": 1.46}, "dipole_e_Å": -0.59, "other_bonds_since_the_reactants": "In104–C142, O118–Mg139 and O130–Mg139 formed, and In115–O130, Mg139–C141, Mg139–C142 and Mg139–C143 parted"}, {"state": "the path's start", "is": "a minimum", "energy_eV": -1.11, "lengths_Å": {"H134–C150": 2.1, "Mg139–O128": 3.81, "O128–H134": 0.98, "Mg139–C150": 3.21, "Mg139–C151": 3.45, "Mg139–C152": 2.97, "Mg139–C153": 2.3, "Mg139–C154": 2.48}, "other_bonds_since_the_reactants": "O130–Mg139 formed, and In109–O130 parted"}, {"state": "the saddle", "is": "a saddle", "energy_eV": -0.26, "lengths_Å": {"H134–C150": 1.38, "Mg139–O128": 2.39, "O128–H134": 1.31, "Mg139–C150": 2.95, "Mg139–C151": 3.56, "Mg139–C152": 3.42, "Mg139–C153": 2.74, "Mg139–C154": 2.43}, "angles_deg": {"O128–H134–C150": 177, "Mg139–C150–H134": 51, "H134–O128–Mg139": 72, "C150–Mg139–O128": 59, "C151–Mg139–O128": 67, "C152–Mg139–O128": 89, "C153–Mg139–O128": 105, "C154–Mg139–O128": 87}, "imaginary_wavenumber_per_cm": 1142, "bonded_neighbours_Å": {"O128": "In108 2.24, In115 2.30, In105 2.49, Mg139 2.39", "H134": "C150 1.38", "Mg139": "O130 1.98, O128 2.39, C142 2.35, C143 2.36, C154 2.43, C141 2.45, C144 2.47, C140 2.53", "C150": "H155 1.09, H134 1.38, C151 1.45, C154 1.46", "C151": "H156 1.08, C152 1.37, C150 1.45", "C152": "H157 1.08, C151 1.37, C153 1.43", "C153": "H158 1.08, C154 1.38, C152 1.43", "C154": "H159 1.08, C153 1.38, C150 1.46, Mg139 2.43"}, "bader_charges_e": {"O128": -1.31, "H134": 0.38, "Mg139": 1.73, "C150": -0.21, "C151": -0.06, "C152": -0.06, "C153": -0.1, "C154": -0.22}, "gap_eV": {"r²SCAN+rVV10": 0.7, "HSE06-D3(BJ)": 1.35}, "dipole_e_Å": -0.56, "other_bonds_since_the_reactants": "O130–Mg139 formed, and In109–O130 parted"}, {"state": "the path's end", "is": "a minimum", "energy_eV": -1.6, "lengths_Å": {"H134–C150": 1.1, "Mg139–O128": 1.94, "O128–H134": 4.96, "Mg139–C150": 4.89, "Mg139–C151": 5.54, "Mg139–C152": 5.17, "Mg139–C153": 4.2, "Mg139–C154": 3.99}, "bonded_neighbours_Å": {"O128": "Mg139 1.94, In108 2.14, In105 2.24, In115 2.29", "H134": "C150 1.10", "Mg139": "O128 1.94, O130 1.96, C143 2.32, C142 2.34, C144 2.35, C141 2.36, C140 2.36", "C150": "H155 1.10, H134 1.10, C154 1.49, C151 1.49", "C151": "H156 1.08, C152 1.35, C150 1.49", "C152": "H157 1.08, C151 1.35, C153 1.46", "C153": "H158 1.08, C154 1.35, C152 1.46", "C154": "H159 1.08, C153 1.35, C150 1.49"}, "bader_charges_e": {"O128": -1.41, "H134": 0.08, "Mg139": 1.73, "C150": 0.0, "C151": -0.1, "C152": -0.05, "C153": -0.07, "C154": -0.05}, "gap_eV": {"r²SCAN+rVV10": 1.13, "HSE06-D3(BJ)": 1.83}, "dipole_e_Å": -0.38, "other_bonds_since_the_reactants": "O130–Mg139 formed, and In109–O130 parted"}, {"state": "the surface after the step", "is": "a minimum", "lengths_Å": {"Mg139–O128": 1.94}, "bonded_neighbours_Å": {"O128": "Mg139 1.94, In108 2.14, In105 2.24, In115 2.29", "Mg139": "O128 1.94, O130 1.95, C143 2.32, C142 2.33, C144 2.34, C140 2.35, C141 2.35"}, "bader_charges_e": {"O128": -1.41, "Mg139": 1.73}, "gap_eV": {"r²SCAN+rVV10": 1.07, "HSE06-D3(BJ)": 1.79}, "band_edges_from_the_vacuum_eV": {"r²SCAN+rVV10": {"highest_filled": -5.58, "lowest_empty": -4.51}, "HSE06-D3(BJ)": {"highest_filled": -6.01, "lowest_empty": -4.22}}, "dipole_e_Å": -0.5, "other_bonds_since_the_reactants": "O130–Mg139 formed, and In109–O130 parted"}, {"state": "the leaving gas", "is": "a molecule of C₅H₆", "lengths_Å": {"H134–C150": 1.1}, "bonded_neighbours_Å": {"H134": "C150 1.10", "C150": "H134 1.10, H155 1.10, C151 1.50, C154 1.50", "C151": "H156 1.08, C152 1.35, C150 1.50", "C152": "H157 1.08, C151 1.35, C153 1.46", "C153": "H158 1.08, C154 1.35, C152 1.46", "C154": "H159 1.08, C153 1.35, C150 1.50"}, "bader_charges_e": {"H134": 0.03, "C150": 0.02, "C151": -0.05, "C152": -0.04, "C153": -0.04, "C154": -0.05}, "homo_lumo_gap_eV": {"r²SCAN+rVV10": 4.15, "HSE06-D3(BJ)": 5.0}}]}, "structures": {"about": "Positions in Å of the reacting groups and the atoms that hold them, with the vacuum along +z. The slab is periodic in its plane, so two bonded atoms may be printed a cell apart. The minima and saddles are r²SCAN+rVV10's.", "the path's start": "In105 5.38 9.43 14.13; In108 7.17 12.39 14.21; In115 3.76 12.59 14.44; O128 5.54 11.41 15.32; O130 2.74 12.22 16.30; H134 5.50 11.49 16.30; Mg139 2.71 11.02 17.84; C140 1.25 9.82 19.31; C141 2.32 8.96 18.95; C142 2.24 8.72 17.56; C143 1.12 9.43 17.06; C144 0.51 10.12 18.14; H145 1.03 10.18 20.30; H146 3.06 8.56 19.63; H147 2.92 8.11 16.97; H148 0.73 9.44 16.05; H149 -0.37 10.74 18.08; C150 5.60 12.38 18.20; C151 4.96 13.63 18.13; C152 3.80 13.58 18.91; C153 3.71 12.29 19.48; C154 4.83 11.53 19.03; H155 6.58 12.13 17.80; H156 5.27 14.50 17.55; H157 3.11 14.39 19.07; H158 3.03 11.98 20.27; H159 5.12 10.55 19.38", "the saddle": "In105 5.39 9.46 14.13; In108 7.12 12.38 14.28; In115 3.79 12.61 14.50; O128 5.50 11.50 15.56; O130 2.79 11.92 16.29; H134 5.75 12.24 16.60; Mg139 4.05 10.78 17.31; C140 3.64 9.47 19.44; C141 4.74 8.91 18.74; C142 4.28 8.45 17.49; C143 2.89 8.73 17.41; C144 2.50 9.37 18.61; H145 3.67 9.93 20.42; H146 5.75 8.83 19.11; H147 4.87 7.93 16.75; H148 2.22 8.41 16.63; H149 1.50 9.71 18.86; C150 5.98 12.97 17.75; C151 5.13 14.15 17.67; C152 4.05 13.98 18.51; C153 4.21 12.75 19.21; C154 5.39 12.15 18.80; H155 7.06 13.03 17.69; H156 5.24 14.99 17.00; H157 3.21 14.66 18.60; H158 3.52 12.35 19.94; H159 5.85 11.28 19.24", "the path's end": "In105 5.39 9.47 14.12; In108 7.13 12.35 14.24; In115 3.80 12.58 14.43; O128 5.55 11.37 15.30; O130 3.08 11.86 16.33; H134 3.81 15.59 17.25; Mg139 4.73 11.09 17.04; C140 5.64 11.29 19.21; C141 6.53 10.48 18.45; C142 5.84 9.31 18.07; C143 4.52 9.39 18.61; C144 4.41 10.61 19.31; H145 5.89 12.24 19.68; H146 7.56 10.71 18.22; H147 6.23 8.51 17.45; H148 3.75 8.64 18.50; H149 3.53 10.96 19.84; C150 3.08 15.58 18.07; C151 1.70 15.69 17.53; C152 1.00 14.57 17.86; C153 1.86 13.70 18.65; C154 3.08 14.27 18.78; H155 3.35 16.41 18.73; H156 1.33 16.56 17.00; H157 -0.02 14.36 17.59; H158 1.56 12.74 19.05; H159 3.93 13.86 19.30"}, "notes_on_the_results": {"doubts": ["The path's start lies 0.60 eV above the adsorbed complex. No path up to it was converged, so a higher saddle may lie there. Or a much easier way may start from that complex.", "The path starts where Mg139–C150 and Mg139–C151 parted already. No path up to there was converged, so a higher saddle may come first."]}, "run_times": ["search for the step's paths with the learned potential PET-MAD and D3(BJ) (159 atoms): 10,686 s on 16 vCPUs (AMD EPYC).", "first guesses at the step's saddles with the learned potential PET-MAD and D3(BJ) (159 atoms): 953 s on 16 vCPUs (AMD EPYC).", "searches for saddles and their ends with a learned potential, and not DFT, 3 runs (159 atoms): 35 to 470 s each on one shared H100.", "turning groups about their bonds, with no energies: 2 s on 4 vCPUs (AMD EPYC).", "relaxations with a learned potential, and not DFT, 2 runs (148 to 159 atoms): 38 to 50 s each on one shared H100.", "checks of the proposed structures with the learned potential PET-MAD and D3(BJ), 2 runs (159 atoms): 110 to 914 s each on 8 vCPUs (AMD EPYC).", "r²SCAN+rVV10 relaxation in our DFT code, with the learned potential PET-MAD choosing the steps, 10 runs (138 to 159 atoms): 72 to 437 s each on 16 vCPUs (AMD EPYC, Intel Xeon).", "r²SCAN+rVV10 single point in our DFT code, with a search for lower electronic states, 13 runs (138 to 159 atoms): 74 to 328 s each on 16 vCPUs (AMD EPYC, Intel Xeon).", "r²SCAN+rVV10 relaxation of a molecule in our DFT code, with the learned potential PET-MAD choosing the steps, 3 runs (11 to 21 atoms): 20 to 28 s each on 8 vCPUs (AMD EPYC).", "r²SCAN+rVV10 single point of a molecule in our DFT code, with a search for lower electronic states, 3 runs (11 to 21 atoms): 36 to 68 s each on 8 vCPUs (AMD EPYC, AMD EPYC 9755).", "r²SCAN+rVV10 search for saddles and their ends in our DFT code, with the learned potential PET-MAD choosing the steps, 3 runs (159 atoms): 1,971 to 5,983 s each on 16 vCPUs (AMD EPYC, Intel Xeon).", "search for the lowest product with the learned potential PET-MAD and D3(BJ) (159 atoms): 981 s on 16 vCPUs (AMD EPYC).", "rev-vdW-DF2 single point of a molecule in our DFT code, with a search for lower electronic states, 2 runs (11 to 21 atoms): 24 to 31 s each on 8 vCPUs (AMD EPYC, Intel Xeon).", "RPBE single point of a molecule in our DFT code, with a search for lower electronic states, 2 runs (11 to 21 atoms): 14 to 22 s each on 8 vCPUs (AMD EPYC, Intel Xeon).", "HSE06-D3(BJ) single point of a molecule in our DFT code, with a search for lower electronic states (21 atoms): 9 s on one H200.", "HSE06-D3(BJ) single point of a molecule in our DFT code, with a search for lower electronic states (11 atoms): 44 s on 8 vCPUs (Intel Xeon).", "rev-vdW-DF2 single point in our DFT code, with a search for lower electronic states (138 atoms): 68 s on 16 vCPUs (AMD EPYC).", "RPBE single point in our DFT code, with a search for lower electronic states (138 atoms): 53 s on 16 vCPUs (AMD EPYC).", "HSE06-D3(BJ) single point in our DFT code, with a search for lower electronic states (138 atoms): 20 s on one H200.", "rev-vdW-DF2 single points on 4 structures in our DFT code, with a search for lower electronic states (159 atoms): 769 s on 16 vCPUs (Intel Xeon).", "RPBE single points on 4 structures in our DFT code, with a search for lower electronic states (159 atoms): 269 s on 16 vCPUs (AMD EPYC).", "HSE06-D3(BJ) single points on 4 structures in our DFT code, with a search for lower electronic states (159 atoms): 102 s on one H100.", "r²SCAN+rVV10 force constants by finite differences in our DFT code, 5 runs (138 to 159 atoms): 467 to 1,935 s each on 16 vCPUs (AMD EPYC, AMD EPYC 9755, Intel Xeon, Intel Xeon 6975P-C).", "r²SCAN+rVV10 force constants by finite differences in our DFT code, 2 runs (11 to 21 atoms): 346 to 370 s each on 8 vCPUs (AMD EPYC, Intel Xeon)."]}